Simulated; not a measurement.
{"formula": "BaSr2MgSe4", "space_group": "Cmcm", "property": "band gap under pressure", "method": {"name": "r²SCAN+rVV10, from cells of slightly less and more volume with the shape and atoms relaxed, at 0 K", "program": "dft", "known_error": "In our tests of r²SCAN on nine mostly stiff crystals without moments, the gap's dE/d ln V was on average 1.0 eV from the measured one and its dE/dP 7 meV per GPa, though a soft crystal's error per GPa can be many times that."}, "notes": ["The remaining notes are on the crystal's structure and ground state.", "The gap in r²SCAN+rVV10 is typically 20 to 30% too narrow, by our tests."], "structure": {"cell": {"a": 4.376, "b": 14.689, "c": 15.146}, "sites": [["Ba", "4c", 0, 0.1161, 0.25], ["Sr", "8f", 0, 0.3689, 0.0504], ["Mg", "4c", 0, 0.8451, 0.25], ["Se", "4a", 0, 0, 0], ["Se", "4c", 0, 0.4422, 0.25], ["Se", "8f", 0, 0.267, 0.624]], "relaxed_in": "r²SCAN+rVV10", "starting_structure": "a calculated one from the Alexandria database"}, "values": {"gap_slope_with_pressure_meV_per_GPa": -34.7, "gap_slope_with_log_volume_eV": 1.46, "least_direct_gap_slope_with_log_volume_eV": 1.15, "hydrostatic_bulk_modulus_GPa": 42.1}, "ground_state": {"method": "r²SCAN+rVV10", "program": "dft", "energy_above_hull_meV_per_atom": 49, "band_gap_eV": 2.37, "magnetic_order": "none"}, "notes_on_the_results": {"notes": ["With 2% less and more volume (steps of 0.02 in ln V), and the shape and atoms relaxed, the pressure changes by +0.88 and −0.81 GPa, which is a bulk modulus of 42.1 GPa. Each 1% of volume changes a by 0.27%, b by 0.33% and c by 0.40%.", "The r²SCAN+rVV10 gap changes by −30 meV when squeezed and by +28 meV when stretched, so dE/d ln V is 1.46 eV and dE/dP is −34.7 meV per GPa.", "The least direct gap changes by −24 meV when squeezed and by +22 meV when stretched, so its dE/d ln V is 1.15 eV and its dE/dP is −27.3 meV per GPa."]}, "run_times": {"this_property": ["r²SCAN+rVV10 relaxation in a fixed cell, 6 runs (16 atoms, 80 k-points): from 21 s to 39 s (both of those: 4 steps) on 16 vCPUs, summing to 2.8 min.", "r²SCAN+rVV10 single point with band energies, 3 runs (16 atoms, 24 k-points, bands at 32 k-points): 17 to 19 s each on 16 vCPUs (Intel Xeon), summing to 55 s.", "Together these used 60 vCPU-minutes."]}}